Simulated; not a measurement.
{"material": "amorphous In₀.₆La₀.₄O₁.₅ on GaN", "family": "amorphous insulators on GaN and silicon carbide", "design": {"channel": "GaN", "host": "In", "guest": "La", "share": 0.4, "nitrogen": 0}, "what": "one periodic stack of amorphous In₀.₆La₀.₄O₁.₅ and GaN(0001), with two interfaces", "formula": "Ga120In26La18H18N120O75", "method": "Quenched from the melt with the learned potential PET-MAD, and partly relaxed in r²SCAN with the channel's inner planes held. The barriers use this stack's line-up, HSE06 edges for the channel, and dielectric-dependent PBE0 edges for the vibrating glass. The channel is two mirrored halves, whose backs are capped with hydrogen and face each other across a gap.", "check_against_measurements": {"summary": "Barriers for holes were compared with 18 photoemission values from three groups, mostly of simple oxides on GaN. A change of insulator within one group's values was 0.63 eV off, against 1.03 eV for predicting no change, but among the metal oxides alone it was hardly better than predicting no change. Barriers for electrons failed the same check (1.6 eV off, no better than no change), and oxynitrides, the interface's own dipole and the other properties are unchecked.", "properties": {"barrier for holes": {"bar": "missed, with an error in a change of 0.63 eV, where 0.5 was allowed and predicting no change gives 1.03", "least_change_taken_as_resolved": "0.65 eV"}}, "failed": {"barrier for electrons": "an error in a change of 1.63 eV, against a bar of 0.50 and 1.60 for predicting no change"}}, "known_limit": "Against 12 measured cases on GaN and SiC, ten of this method's conduction edges were within about 0.8 eV, as often high as low. MgO's was about 3 eV too low, and that of an oxide of Al and Ti 1.5 eV too high. So a change in the barrier for electrons between insulators was no better than predicting none.", "caveats": ["By our own rule, a cell is partly crystallised if its cations' strongest Bragg peak is over half a perfect crystal's. Glassy ones have 0.15 to 0.4 of it, and some lie between.", "The hybrid's gaps of these glasses can miss those of real films by about 2 eV either way. Silica's is 9.9 eV against a measured 8.9 (Afanas'ev and Stesmans, 2000), and MgO's barriers on GaN are 2.3 eV for holes and 0.1 for electrons, against a measured 1.2 and 2.8 (Supardan and colleagues, 2019)."], "quench_ps": 13.8, "partly_crystallised": false, "strongest_bragg_peak_of_the_cations": 0.331, "barriers_ev": {"electrons": -0.576, "holes": 0.989}, "r2scan_gap_at_one_k_point_ev": 2.042, "largest_force_left_ev_angstrom": 0.088, "structure_from_learned_potential": {"lattice_angstrom": [[9.567, 5.524, 0.0], [-9.567, 5.524, 0.0], [0.0, 0.0, 47.975]], "sites_fractional": [["Ga", 0.0018, 0.5017, 0.5867], ["Ga", 0.1681, 0.8274, 0.5857], ["Ga", 0.0041, 0.0015, 0.5762], ["Ga", 0.1685, 0.3361, 0.5868], ["Ga", 0.344, 0.6737, 0.5878], ["Ga", 0.3317, 0.1657, 0.5824], ["Ga", 0.498, 0.4954, 0.584], ["Ga", 0.6706, 0.8392, 0.5865], ["Ga", 0.5083, 0.0058, 0.5829], ["Ga", 0.6704, 0.3399, 0.585], ["Ga", 0.833, 0.6665, 0.5867], ["Ga", 0.837, 0.1748, 0.5844], ["N", 0.1725, 0.6646, 0.5723], ["N", 0.3349, 0.9978, 0.5715], ["N", 0.1678, 0.1712, 0.5697], ["N", 0.3338, 0.5029, 0.5724], ["N", 0.5058, 0.8376, 0.5716], ["N", 0.5003, 0.3306, 0.5705], ["N", 0.6671, 0.6693, 0.5726], ["N", 0.8367, 0.0039, 0.5715], ["N", 0.671, 0.1731, 0.5706], ["N", 0.8381, 0.5054, 0.5715], ["N", 0.0023, 0.8323, 0.5719], ["N", 0.0051, 0.3382, 0.5718], ["Ga", 0.1677, 0.6653, 0.5316], ["Ga", 0.3332, 0.999, 0.5307], ["Ga", 0.1686, 0.1698, 0.5293], ["Ga", 0.333, 0.5009, 0.5315], ["Ga", 0.4999, 0.8327, 0.531], ["Ga", 0.501, 0.3335, 0.5303], ["Ga", 0.6669, 0.6671, 0.5315], ["Ga", 0.8311, 0.0003, 0.5301], ["Ga", 0.6672, 0.1681, 0.5304], ["Ga", 0.8345, 0.5006, 0.5312], ["Ga", 0.0001, 0.8303, 0.5302], ["Ga", 0.0014, 0.3349, 0.5313], ["N", 0.0, 0.5, 0.5174], ["N", 0.1667, 0.8333, 0.5174], ["N", 0.0, 0.0, 0.5174], ["N", 0.1667, 0.3333, 0.5174], ["N", 0.3333, 0.6667, 0.5174], ["N", 0.3333, 0.1667, 0.5174], ["N", 0.5, 0.5, 0.5174], ["N", 0.6667, 0.8333, 0.5174], ["N", 0.5, 0.0, 0.5174], ["N", 0.6667, 0.3333, 0.5174], ["N", 0.8333, 0.6667, 0.5174], ["N", 0.8333, 0.1667, 0.5174], ["Ga", 0.0, 0.5, 0.4766], ["Ga", 0.1667, 0.8333, 0.4766], ["Ga", 0.0, 0.0, 0.4766], ["Ga", 0.1667, 0.3333, 0.4766], ["Ga", 0.3333, 0.6667, 0.4766], ["Ga", 0.3333, 0.1667, 0.4766], ["Ga", 0.5, 0.5, 0.4766], ["Ga", 0.6667, 0.8333, 0.4766], ["Ga", 0.5, 0.0, 0.4766], ["Ga", 0.6667, 0.3333, 0.4766], ["Ga", 0.8333, 0.6667, 0.4766], ["Ga", 0.8333, 0.1667, 0.4766], ["N", 0.1667, 0.6667, 0.4632], ["N", 0.3333, 1.0, 0.4632], ["N", 0.1667, 0.1667, 0.4632], ["N", 0.3333, 0.5, 0.4632], ["N", 0.5, 0.8333, 0.4632], ["N", 0.5, 0.3333, 0.4632], ["N", 0.6667, 0.6667, 0.4632], ["N", 0.8333, 1.0, 0.4632], ["N", 0.6667, 0.1667, 0.4632], ["N", 0.8333, 0.5, 0.4632], ["N", 0.0, 0.8333, 0.4632], ["N", 1.0, 0.3333, 0.4632], ["Ga", 0.1667, 0.6667, 0.4224], ["Ga", 0.3333, 1.0, 0.4224], ["Ga", 0.1667, 0.1667, 0.4224], ["Ga", 0.3333, 0.5, 0.4224], ["Ga", 0.5, 0.8333, 0.4224], ["Ga", 0.5, 0.3333, 0.4224], ["Ga", 0.6667, 0.6667, 0.4224], ["Ga", 0.8333, 1.0, 0.4224], ["Ga", 0.6667, 0.1667, 0.4224], ["Ga", 0.8333, 0.5, 0.4224], ["Ga", 0.0, 0.8333, 0.4224], ["Ga", 1.0, 0.3333, 0.4224], ["N", 0.0, 0.5, 0.4091], ["N", 0.1667, 0.8333, 0.4091], ["N", 0.0, 0.0, 0.4091], ["N", 0.1667, 0.3333, 0.4091], ["N", 0.3333, 0.6667, 0.4091], ["N", 0.3333, 0.1667, 0.4091], ["N", 0.5, 0.5, 0.4091], ["N", 0.6667, 0.8333, 0.4091], ["N", 0.5, 0.0, 0.4091], ["N", 0.6667, 0.3333, 0.4091], ["N", 0.8333, 0.6667, 0.4091], ["N", 0.8333, 0.1667, 0.4091], ["Ga", 0.0, 0.5, 0.3683], ["Ga", 0.1667, 0.8333, 0.3683], ["Ga", 0.0, 0.0, 0.3683], ["Ga", 0.1667, 0.3333, 0.3683], ["Ga", 0.3333, 0.6667, 0.3683], ["Ga", 0.3333, 0.1667, 0.3683], ["Ga", 0.5, 0.5, 0.3683], ["Ga", 0.6667, 0.8333, 0.3683], ["Ga", 0.5, 0.0, 0.3683], ["Ga", 0.6667, 0.3333, 0.3683], ["Ga", 0.8333, 0.6667, 0.3683], ["Ga", 0.8333, 0.1667, 0.3683], ["N", 0.1667, 0.6667, 0.355], ["N", 0.3333, 1.0, 0.355], ["N", 0.1667, 0.1667, 0.355], ["N", 0.3333, 0.5, 0.355], ["N", 0.5, 0.8333, 0.355], ["N", 0.5, 0.3333, 0.355], ["N", 0.6667, 0.6667, 0.355], ["N", 0.8333, 1.0, 0.355], ["N", 0.6667, 0.1667, 0.355], ["N", 0.8333, 0.5, 0.355], ["N", 0.0, 0.8333, 0.355], ["N", 1.0, 0.3333, 0.355], ["H", 0.3333, 1.0, 0.3337], ["H", 0.1667, 0.1667, 0.3337], ["H", 0.3333, 0.5, 0.3337], ["H", 0.5, 0.8333, 0.3337], ["H", 0.6667, 0.6667, 0.3337], ["H", 0.6667, 0.1667, 0.3337], ["H", 0.8333, 0.5, 0.3337], ["H", 0.0, 0.8333, 0.3337], ["H", 1.0, 0.3333, 0.3337], ["Ga", 0.0012, 0.4983, 0.9996], ["Ga", 0.1618, 0.8262, 0.9977], ["Ga", 0.9994, 0.9993, 0.0003], ["Ga", 0.1577, 0.3286, 0.9987], ["Ga", 0.3295, 0.666, 0.9981], ["Ga", 0.3285, 0.1565, 0.9997], ["Ga", 0.4999, 0.5025, 0.0048], ["Ga", 0.675, 0.8433, 0.9981], ["Ga", 0.4964, 0.996, 0.9987], ["Ga", 0.6642, 0.3331, 0.9994], ["Ga", 0.8354, 0.6681, 0.0077], ["Ga", 0.8319, 0.1691, 0.0013], ["N", 0.1656, 0.6647, 0.0133], ["N", 0.3287, 0.9917, 0.0132], ["N", 0.1671, 0.1675, 0.0132], ["N", 0.3302, 0.498, 0.0121], ["N", 0.5004, 0.8296, 0.0121], ["N", 0.496, 0.3323, 0.0128], ["N", 0.6672, 0.6695, 0.013], ["N", 0.8364, 0.004, 0.0144], ["N", 0.6612, 0.166, 0.0135], ["N", 0.8326, 0.4991, 0.0134], ["N", 0.0003, 0.8339, 0.0145], ["N", 0.9995, 0.3344, 0.0145], ["Ga", 0.1669, 0.667, 0.0536], ["Ga", 0.333, 0.9983, 0.0536], ["Ga", 0.167, 0.1674, 0.0537], ["Ga", 0.3308, 0.4998, 0.054], ["Ga", 0.4998, 0.833, 0.0531], ["Ga", 0.4992, 0.3315, 0.0543], ["Ga", 0.6662, 0.6686, 0.0553], ["Ga", 0.834, 0.0007, 0.0543], ["Ga", 0.6655, 0.1656, 0.0539], ["Ga", 0.8337, 0.4977, 0.0548], ["Ga", 0.003, 0.836, 0.0551], ["Ga", 0.0002, 0.3334, 0.0544], ["N", 0.0, 0.5, 0.0675], ["N", 0.1667, 0.8333, 0.0675], ["N", 0.0, 0.0, 0.0675], ["N", 0.1667, 0.3333, 0.0675], ["N", 0.3333, 0.6667, 0.0675], ["N", 0.3333, 0.1667, 0.0675], ["N", 0.5, 0.5, 0.0675], ["N", 0.6667, 0.8333, 0.0675], ["N", 0.5, 0.0, 0.0675], ["N", 0.6667, 0.3333, 0.0675], ["N", 0.8333, 0.6667, 0.0675], ["N", 0.8333, 0.1667, 0.0675], ["Ga", 0.0, 0.5, 0.1083], ["Ga", 0.1667, 0.8333, 0.1083], ["Ga", 0.0, 0.0, 0.1083], ["Ga", 0.1667, 0.3333, 0.1083], ["Ga", 0.3333, 0.6667, 0.1083], ["Ga", 0.3333, 0.1667, 0.1083], ["Ga", 0.5, 0.5, 0.1083], ["Ga", 0.6667, 0.8333, 0.1083], ["Ga", 0.5, 0.0, 0.1083], ["Ga", 0.6667, 0.3333, 0.1083], ["Ga", 0.8333, 0.6667, 0.1083], ["Ga", 0.8333, 0.1667, 0.1083], ["N", 0.1667, 0.6667, 0.1216], ["N", 0.3333, 1.0, 0.1216], ["N", 0.1667, 0.1667, 0.1216], ["N", 0.3333, 0.5, 0.1216], ["N", 0.5, 0.8333, 0.1216], ["N", 0.5, 0.3333, 0.1216], ["N", 0.6667, 0.6667, 0.1216], ["N", 0.8333, 1.0, 0.1216], ["N", 0.6667, 0.1667, 0.1216], ["N", 0.8333, 0.5, 0.1216], ["N", 0.0, 0.8333, 0.1216], ["N", 1.0, 0.3333, 0.1216], ["Ga", 0.1667, 0.6667, 0.1624], ["Ga", 0.3333, 1.0, 0.1624], ["Ga", 0.1667, 0.1667, 0.1624], ["Ga", 0.3333, 0.5, 0.1624], ["Ga", 0.5, 0.8333, 0.1624], ["Ga", 0.5, 0.3333, 0.1624], ["Ga", 0.6667, 0.6667, 0.1624], ["Ga", 0.8333, 1.0, 0.1624], ["Ga", 0.6667, 0.1667, 0.1624], ["Ga", 0.8333, 0.5, 0.1624], ["Ga", 0.0, 0.8333, 0.1624], ["Ga", 1.0, 0.3333, 0.1624], ["N", 0.0, 0.5, 0.1758], ["N", 0.1667, 0.8333, 0.1758], ["N", 0.0, 0.0, 0.1758], ["N", 0.1667, 0.3333, 0.1758], ["N", 0.3333, 0.6667, 0.1758], ["N", 0.3333, 0.1667, 0.1758], ["N", 0.5, 0.5, 0.1758], ["N", 0.6667, 0.8333, 0.1758], ["N", 0.5, 0.0, 0.1758], ["N", 0.6667, 0.3333, 0.1758], ["N", 0.8333, 0.6667, 0.1758], ["N", 0.8333, 0.1667, 0.1758], ["Ga", 0.0, 0.5, 0.2165], ["Ga", 0.1667, 0.8333, 0.2165], ["Ga", 0.0, 0.0, 0.2165], ["Ga", 0.1667, 0.3333, 0.2165], ["Ga", 0.3333, 0.6667, 0.2165], ["Ga", 0.3333, 0.1667, 0.2165], ["Ga", 0.5, 0.5, 0.2165], ["Ga", 0.6667, 0.8333, 0.2165], ["Ga", 0.5, 0.0, 0.2165], ["Ga", 0.6667, 0.3333, 0.2165], ["Ga", 0.8333, 0.6667, 0.2165], ["Ga", 0.8333, 0.1667, 0.2165], ["N", 0.1667, 0.6667, 0.2299], ["N", 0.3333, 1.0, 0.2299], ["N", 0.1667, 0.1667, 0.2299], ["N", 0.3333, 0.5, 0.2299], ["N", 0.5, 0.8333, 0.2299], ["N", 0.5, 0.3333, 0.2299], ["N", 0.6667, 0.6667, 0.2299], ["N", 0.8333, 1.0, 0.2299], ["N", 0.6667, 0.1667, 0.2299], ["N", 0.8333, 0.5, 0.2299], ["N", 0.0, 0.8333, 0.2299], ["N", 1.0, 0.3333, 0.2299], ["H", 0.3333, 1.0, 0.2511], ["H", 0.1667, 0.1667, 0.2511], ["H", 0.3333, 0.5, 0.2511], ["H", 0.5, 0.8333, 0.2511], ["H", 0.6667, 0.6667, 0.2511], ["H", 0.6667, 0.1667, 0.2511], ["H", 0.8333, 0.5, 0.2511], ["H", 0.0, 0.8333, 0.2511], ["H", 1.0, 0.3333, 0.2511], ["O", 0.9509, 0.2522, 0.8739], ["La", 0.5654, 0.371, 0.7029], ["In", 0.4114, 0.7863, 0.7838], ["La", 0.575, 0.5768, 0.8931], ["In", 0.3352, 0.3056, 0.6459], ["O", 0.839, 0.1834, 0.622], ["O", 0.4621, 0.3445, 0.8986], ["O", 0.8183, 0.661, 0.8981], ["La", 0.325, 0.1349, 0.8784], ["O", 0.4372, 0.8327, 0.8258], ["O", 0.1633, 0.3079, 0.6245], ["In", 0.2106, 0.3517, 0.7018], ["O", 0.0102, 0.9951, 0.9628], ["O", 0.7056, 0.0323, 0.9146], ["La", 0.6331, 0.8026, 0.8393], ["In", 0.6516, 0.4415, 0.828], ["In", 0.2399, 0.1285, 0.8146], ["O", 0.2805, 0.1319, 0.6195], ["O", 0.0888, 0.9615, 0.7878], ["La", 0.3553, 0.3425, 0.9403], ["O", 0.9777, 0.4645, 0.7558], ["O", 0.5374, 0.5762, 0.9401], ["O", 0.8374, 0.1904, 0.9638], ["O", 0.7378, 0.3033, 0.9085], ["O", 0.2487, 0.9561, 0.8329], ["In", 0.7835, 0.0331, 0.7729], ["O", 0.4175, 0.8368, 0.741], ["O", 0.5038, 0.9896, 0.9605], ["O", 0.4458, 0.2437, 0.834], ["O", 0.1919, 0.7192, 0.7829], ["O", 0.0702, 0.2657, 0.7388], ["La", 0.1213, 0.4039, 0.7827], ["O", 0.7595, 0.3482, 0.8448], ["In", 0.7577, 0.9499, 0.7044], ["O", 0.1697, 0.8919, 0.8962], ["O", 0.393, 0.1227, 0.7313], ["O", 0.8878, 0.9098, 0.6805], ["O", 0.4864, 0.7443, 0.8816], ["La", 0.935, 0.1029, 0.9339], ["O", 0.351, 0.8862, 0.6729], ["In", 0.6606, 0.1705, 0.9432], ["O", 0.3303, 0.1397, 0.962], ["La", 0.6251, 0.653, 0.6488], ["In", 0.0774, 0.782, 0.8076], ["In", 0.5386, 0.8849, 0.6515], ["O", 0.6877, 0.8648, 0.6246], ["O", 0.4554, 0.1854, 0.6666], ["O", 0.7129, 0.8727, 0.9614], ["O", 0.6047, 0.3774, 0.7868], ["La", 0.8968, 0.3223, 0.7135], ["O", 0.32, 0.6575, 0.9599], ["O", 0.9943, 0.4965, 0.9618], ["La", 0.148, 0.7054, 0.7337], ["La", 0.2989, 0.7856, 0.8657], ["O", 0.6863, 0.8312, 0.7902], ["O", 0.4097, 0.4652, 0.6776], ["O", 0.7209, 0.0518, 0.8432], ["In", 0.85, 0.5282, 0.6492], ["O", 0.1777, 0.8119, 0.6234], ["O", 0.1599, 0.1976, 0.8484], ["O", 0.6042, 0.5808, 0.8433], ["O", 0.1447, 0.329, 0.9601], ["In", 0.7959, 0.4813, 0.7631], ["La", 0.1853, 0.6204, 0.6561], ["In", 0.1633, 0.972, 0.939], ["In", 0.5429, 0.0745, 0.7417], ["O", 0.5861, 0.0296, 0.7815], ["O", 0.0036, 0.5107, 0.6251], ["O", 0.2596, 0.2725, 0.7849], ["O", 0.3834, 0.698, 0.6266], ["O", 0.7672, 0.3562, 0.6776], ["O", 0.1169, 0.797, 0.961], ["La", 0.1339, 0.0936, 0.7465], ["In", 0.8011, 0.753, 0.7677], ["O", 0.3678, 0.5765, 0.7747], ["O", 0.6876, 0.3102, 0.7354], ["O", 0.2229, 0.5607, 0.7093], ["O", 0.1985, 0.1672, 0.6811], ["O", 0.9456, 0.1706, 0.7987], ["La", 0.4524, 0.64, 0.7237], ["In", 0.3347, 0.9983, 0.6376], ["O", 0.1646, 0.1345, 0.9143], ["O", 0.3708, 0.3765, 0.7305], ["O", 0.4822, 0.0391, 0.8724], ["O", 0.1236, 0.9023, 0.7164], ["In", 0.6913, 0.2059, 0.6463], ["O", 0.5249, 0.0276, 0.6224], ["La", 0.9694, 0.1218, 0.6497], ["O", 0.8846, 0.9075, 0.8547], ["In", 0.9217, 0.7562, 0.6983], ["O", 0.732, 0.5872, 0.6825], ["O", 0.0163, 0.644, 0.682], ["O", 0.685, 0.3587, 0.6228], ["In", 0.937, 0.1095, 0.841], ["O", 0.1466, 0.4941, 0.8409], ["In", 0.9623, 0.4685, 0.8611], ["La", 0.5398, 0.0961, 0.8246], ["O", 0.8558, 0.6389, 0.797], ["O", 0.8258, 0.6709, 0.6246], ["O", 0.9078, 0.6761, 0.74], ["In", 0.4558, 0.4312, 0.771], ["O", 0.2674, 0.4579, 0.9069], ["O", 0.7358, 0.0834, 0.7324], ["O", 0.6249, 0.5872, 0.7475], ["O", 0.6645, 0.3478, 0.9617], ["In", 0.9785, 0.8063, 0.8741], ["In", 0.7118, 0.1501, 0.8803], ["In", 0.1521, 0.5065, 0.9364], ["O", 0.0339, 0.685, 0.8483], ["In", 0.1746, 0.3718, 0.8703], ["O", 0.7185, 0.0625, 0.672], ["In", 0.2947, 0.0398, 0.6935], ["La", 0.8501, 0.5208, 0.9302], ["O", 0.8679, 0.9377, 0.7434], ["La", 0.5284, 0.8065, 0.9342], ["O", 0.0341, 0.3093, 0.678], ["O", 0.5737, 0.7823, 0.6865], ["O", 0.046, 0.5432, 0.9017], ["O", 0.4866, 0.4657, 0.6213]]}, "structure_after_r2scan": {"lattice_angstrom": [[9.567, 5.524, 0.0], [-9.567, 5.524, 0.0], [0.0, 0.0, 47.975]], "sites_fractional": [["Ga", 0.9995, 0.5011, 0.587], ["Ga", 0.1669, 0.8279, 0.5859], ["Ga", 0.0038, 0.0014, 0.5766], ["Ga", 0.1648, 0.3329, 0.5874], ["Ga", 0.341, 0.6718, 0.5878], ["Ga", 0.3305, 0.1655, 0.5823], ["Ga", 0.495, 0.4931, 0.5847], ["Ga", 0.6685, 0.8371, 0.5866], ["Ga", 0.5064, 0.005, 0.5832], ["Ga", 0.6691, 0.3381, 0.5852], ["Ga", 0.8302, 0.6651, 0.587], ["Ga", 0.8359, 0.173, 0.5844], ["N", 0.1705, 0.6643, 0.5725], ["N", 0.3338, 0.9975, 0.5714], ["N", 0.167, 0.171, 0.5695], ["N", 0.3309, 0.5007, 0.5728], ["N", 0.5037, 0.8366, 0.5718], ["N", 0.4999, 0.3305, 0.5707], ["N", 0.6641, 0.6669, 0.5727], ["N", 0.8351, 0.0021, 0.5716], ["N", 0.6697, 0.1717, 0.5708], ["N", 0.836, 0.5043, 0.5717], ["N", 0.0001, 0.831, 0.5721], ["N", 0.0031, 0.3376, 0.572], ["Ga", 0.1674, 0.6652, 0.5318], ["Ga", 0.3333, 0.999, 0.5308], ["Ga", 0.1684, 0.1699, 0.5293], ["Ga", 0.3324, 0.5005, 0.5318], ["Ga", 0.4997, 0.8327, 0.5312], ["Ga", 0.5011, 0.3337, 0.5305], ["Ga", 0.6663, 0.6666, 0.5317], ["Ga", 0.8311, 0.0001, 0.5302], ["Ga", 0.667, 0.168, 0.5306], ["Ga", 0.8343, 0.5005, 0.5313], ["Ga", 0.9998, 0.8301, 0.5304], ["Ga", 0.0014, 0.3351, 0.5315], ["N", 0.0, 0.5, 0.5174], ["N", 0.1667, 0.8333, 0.5174], ["N", 0.0, 0.0, 0.5174], ["N", 0.1667, 0.3333, 0.5174], ["N", 0.3333, 0.6667, 0.5174], ["N", 0.3333, 0.1667, 0.5174], ["N", 0.5, 0.5, 0.5174], ["N", 0.6667, 0.8333, 0.5174], ["N", 0.5, 0.0, 0.5174], ["N", 0.6667, 0.3333, 0.5174], ["N", 0.8333, 0.6667, 0.5174], ["N", 0.8333, 0.1667, 0.5174], ["Ga", 0.0, 0.5, 0.4766], ["Ga", 0.1667, 0.8333, 0.4766], ["Ga", 0.0, 0.0, 0.4766], ["Ga", 0.1667, 0.3333, 0.4766], ["Ga", 0.3333, 0.6667, 0.4766], ["Ga", 0.3333, 0.1667, 0.4766], ["Ga", 0.5, 0.5, 0.4766], ["Ga", 0.6667, 0.8333, 0.4766], ["Ga", 0.5, 0.0, 0.4766], ["Ga", 0.6667, 0.3333, 0.4766], ["Ga", 0.8333, 0.6667, 0.4766], ["Ga", 0.8333, 0.1667, 0.4766], ["N", 0.1667, 0.6667, 0.4632], ["N", 0.3333, 1.0, 0.4632], ["N", 0.1667, 0.1667, 0.4632], ["N", 0.3333, 0.5, 0.4632], ["N", 0.5, 0.8333, 0.4632], ["N", 0.5, 0.3333, 0.4632], ["N", 0.6667, 0.6667, 0.4632], ["N", 0.8333, 1.0, 0.4632], ["N", 0.6667, 0.1667, 0.4632], ["N", 0.8333, 0.5, 0.4632], ["N", 0.0, 0.8333, 0.4632], ["N", 1.0, 0.3333, 0.4632], ["Ga", 0.1667, 0.6667, 0.4224], ["Ga", 0.3333, 1.0, 0.4224], ["Ga", 0.1667, 0.1667, 0.4224], ["Ga", 0.3333, 0.5, 0.4224], ["Ga", 0.5, 0.8333, 0.4224], ["Ga", 0.5, 0.3333, 0.4224], ["Ga", 0.6667, 0.6667, 0.4224], ["Ga", 0.8333, 1.0, 0.4224], ["Ga", 0.6667, 0.1667, 0.4224], ["Ga", 0.8333, 0.5, 0.4224], ["Ga", 0.0, 0.8333, 0.4224], ["Ga", 1.0, 0.3333, 0.4224], ["N", 0.0, 0.5, 0.4091], ["N", 0.1667, 0.8333, 0.4091], ["N", 0.0, 0.0, 0.4091], ["N", 0.1667, 0.3333, 0.4091], ["N", 0.3333, 0.6667, 0.4091], ["N", 0.3333, 0.1667, 0.4091], ["N", 0.5, 0.5, 0.4091], ["N", 0.6667, 0.8333, 0.4091], ["N", 0.5, 0.0, 0.4091], ["N", 0.6667, 0.3333, 0.4091], ["N", 0.8333, 0.6667, 0.4091], ["N", 0.8333, 0.1667, 0.4091], ["Ga", 0.0, 0.5, 0.3683], ["Ga", 0.1667, 0.8333, 0.3683], ["Ga", 0.0, 0.0, 0.3683], ["Ga", 0.1667, 0.3333, 0.3683], ["Ga", 0.3333, 0.6667, 0.3683], ["Ga", 0.3333, 0.1667, 0.3683], ["Ga", 0.5, 0.5, 0.3683], ["Ga", 0.6667, 0.8333, 0.3683], ["Ga", 0.5, 0.0, 0.3683], ["Ga", 0.6667, 0.3333, 0.3683], ["Ga", 0.8333, 0.6667, 0.3683], ["Ga", 0.8333, 0.1667, 0.3683], ["N", 0.1667, 0.6667, 0.355], ["N", 0.3333, 1.0, 0.355], ["N", 0.1667, 0.1667, 0.355], ["N", 0.3333, 0.5, 0.355], ["N", 0.5, 0.8333, 0.355], ["N", 0.5, 0.3333, 0.355], ["N", 0.6667, 0.6667, 0.355], ["N", 0.8333, 1.0, 0.355], ["N", 0.6667, 0.1667, 0.355], ["N", 0.8333, 0.5, 0.355], ["N", 0.0, 0.8333, 0.355], ["N", 1.0, 0.3333, 0.355], ["H", 0.3333, 1.0, 0.3337], ["H", 0.1667, 0.1667, 0.3337], ["H", 0.3333, 0.5, 0.3337], ["H", 0.5, 0.8333, 0.3337], ["H", 0.6667, 0.6667, 0.3337], ["H", 0.6667, 0.1667, 0.3337], ["H", 0.8333, 0.5, 0.3337], ["H", 0.0, 0.8333, 0.3337], ["H", 1.0, 0.3333, 0.3337], ["Ga", 0.0024, 0.4965, 0.0008], ["Ga", 0.1581, 0.8216, 0.9988], ["Ga", 0.9977, 0.998, 0.0009], ["Ga", 0.1609, 0.3308, 0.9998], ["Ga", 0.3322, 0.6658, 0.9985], ["Ga", 0.3268, 0.1517, 0.0007], ["Ga", 0.5014, 0.5038, 0.9962], ["Ga", 0.6708, 0.839, 0.9962], ["Ga", 0.5001, 0.0026, 0.9988], ["Ga", 0.6657, 0.3378, 0.9995], ["Ga", 0.8353, 0.6703, 0.0075], ["Ga", 0.8331, 0.169, 0.0016], ["N", 0.1669, 0.6636, 0.0137], ["N", 0.328, 0.9877, 0.0135], ["N", 0.1657, 0.1656, 0.0133], ["N", 0.3334, 0.499, 0.012], ["N", 0.5016, 0.8338, 0.0115], ["N", 0.4944, 0.3312, 0.0116], ["N", 0.6659, 0.6689, 0.0121], ["N", 0.8319, 0.9999, 0.0135], ["N", 0.6648, 0.1704, 0.0134], ["N", 0.8354, 0.502, 0.0137], ["N", 0.0019, 0.8352, 0.0151], ["N", 0.9997, 0.3322, 0.015], ["Ga", 0.1676, 0.6669, 0.0539], ["Ga", 0.333, 0.9978, 0.0539], ["Ga", 0.1667, 0.1672, 0.0539], ["Ga", 0.3332, 0.5, 0.053], ["Ga", 0.5002, 0.8336, 0.0527], ["Ga", 0.4988, 0.3334, 0.053], ["Ga", 0.6638, 0.6672, 0.054], ["Ga", 0.8325, 0.9994, 0.0538], ["Ga", 0.6659, 0.1667, 0.0539], ["Ga", 0.8338, 0.4984, 0.0548], ["Ga", 0.0025, 0.8355, 0.0554], ["Ga", 0.0004, 0.333, 0.0547], ["N", 0.0, 0.5, 0.0675], ["N", 0.1667, 0.8333, 0.0675], ["N", 0.0, 0.0, 0.0675], ["N", 0.1667, 0.3333, 0.0675], ["N", 0.3333, 0.6667, 0.0675], ["N", 0.3333, 0.1667, 0.0675], ["N", 0.5, 0.5, 0.0675], ["N", 0.6667, 0.8333, 0.0675], ["N", 0.5, 0.0, 0.0675], ["N", 0.6667, 0.3333, 0.0675], ["N", 0.8333, 0.6667, 0.0675], ["N", 0.8333, 0.1667, 0.0675], ["Ga", 0.0, 0.5, 0.1083], ["Ga", 0.1667, 0.8333, 0.1083], ["Ga", 0.0, 0.0, 0.1083], ["Ga", 0.1667, 0.3333, 0.1083], ["Ga", 0.3333, 0.6667, 0.1083], ["Ga", 0.3333, 0.1667, 0.1083], ["Ga", 0.5, 0.5, 0.1083], ["Ga", 0.6667, 0.8333, 0.1083], ["Ga", 0.5, 0.0, 0.1083], ["Ga", 0.6667, 0.3333, 0.1083], ["Ga", 0.8333, 0.6667, 0.1083], ["Ga", 0.8333, 0.1667, 0.1083], ["N", 0.1667, 0.6667, 0.1216], ["N", 0.3333, 1.0, 0.1216], ["N", 0.1667, 0.1667, 0.1216], ["N", 0.3333, 0.5, 0.1216], ["N", 0.5, 0.8333, 0.1216], ["N", 0.5, 0.3333, 0.1216], ["N", 0.6667, 0.6667, 0.1216], ["N", 0.8333, 1.0, 0.1216], ["N", 0.6667, 0.1667, 0.1216], ["N", 0.8333, 0.5, 0.1216], ["N", 0.0, 0.8333, 0.1216], ["N", 1.0, 0.3333, 0.1216], ["Ga", 0.1667, 0.6667, 0.1624], ["Ga", 0.3333, 1.0, 0.1624], ["Ga", 0.1667, 0.1667, 0.1624], ["Ga", 0.3333, 0.5, 0.1624], ["Ga", 0.5, 0.8333, 0.1624], ["Ga", 0.5, 0.3333, 0.1624], ["Ga", 0.6667, 0.6667, 0.1624], ["Ga", 0.8333, 1.0, 0.1624], ["Ga", 0.6667, 0.1667, 0.1624], ["Ga", 0.8333, 0.5, 0.1624], ["Ga", 0.0, 0.8333, 0.1624], ["Ga", 1.0, 0.3333, 0.1624], ["N", 0.0, 0.5, 0.1758], ["N", 0.1667, 0.8333, 0.1758], ["N", 0.0, 0.0, 0.1758], ["N", 0.1667, 0.3333, 0.1758], ["N", 0.3333, 0.6667, 0.1758], ["N", 0.3333, 0.1667, 0.1758], ["N", 0.5, 0.5, 0.1758], ["N", 0.6667, 0.8333, 0.1758], ["N", 0.5, 0.0, 0.1758], ["N", 0.6667, 0.3333, 0.1758], ["N", 0.8333, 0.6667, 0.1758], ["N", 0.8333, 0.1667, 0.1758], ["Ga", 0.0, 0.5, 0.2165], ["Ga", 0.1667, 0.8333, 0.2165], ["Ga", 0.0, 0.0, 0.2165], ["Ga", 0.1667, 0.3333, 0.2165], ["Ga", 0.3333, 0.6667, 0.2165], ["Ga", 0.3333, 0.1667, 0.2165], ["Ga", 0.5, 0.5, 0.2165], ["Ga", 0.6667, 0.8333, 0.2165], ["Ga", 0.5, 0.0, 0.2165], ["Ga", 0.6667, 0.3333, 0.2165], ["Ga", 0.8333, 0.6667, 0.2165], ["Ga", 0.8333, 0.1667, 0.2165], ["N", 0.1667, 0.6667, 0.2299], ["N", 0.3333, 1.0, 0.2299], ["N", 0.1667, 0.1667, 0.2299], ["N", 0.3333, 0.5, 0.2299], ["N", 0.5, 0.8333, 0.2299], ["N", 0.5, 0.3333, 0.2299], ["N", 0.6667, 0.6667, 0.2299], ["N", 0.8333, 1.0, 0.2299], ["N", 0.6667, 0.1667, 0.2299], ["N", 0.8333, 0.5, 0.2299], ["N", 0.0, 0.8333, 0.2299], ["N", 1.0, 0.3333, 0.2299], ["H", 0.3333, 1.0, 0.2511], ["H", 0.1667, 0.1667, 0.2511], ["H", 0.3333, 0.5, 0.2511], ["H", 0.5, 0.8333, 0.2511], ["H", 0.6667, 0.6667, 0.2511], ["H", 0.6667, 0.1667, 0.2511], ["H", 0.8333, 0.5, 0.2511], ["H", 0.0, 0.8333, 0.2511], ["H", 1.0, 0.3333, 0.2511], ["O", 0.9412, 0.2437, 0.8751], ["La", 0.551, 0.3604, 0.7053], ["In", 0.4, 0.765, 0.7854], ["La", 0.5616, 0.5651, 0.9027], ["In", 0.322, 0.2978, 0.647], ["O", 0.8361, 0.1746, 0.622], ["O", 0.453, 0.326, 0.9007], ["O", 0.812, 0.6812, 0.9061], ["La", 0.3067, 0.1124, 0.88], ["O", 0.4137, 0.8011, 0.8287], ["O", 0.1497, 0.2935, 0.6248], ["In", 0.1854, 0.3312, 0.7026], ["O", 0.9823, 0.97, 0.9633], ["O", 0.6985, 0.0544, 0.9144], ["La", 0.6152, 0.7817, 0.8432], ["In", 0.615, 0.413, 0.8339], ["In", 0.219, 0.1132, 0.8165], ["O", 0.2786, 0.1324, 0.619], ["O", 0.0797, 0.9521, 0.7896], ["La", 0.3296, 0.3014, 0.9417], ["O", 0.9608, 0.4519, 0.759], ["O", 0.5085, 0.5147, 0.958], ["O", 0.8387, 0.1801, 0.9638], ["O", 0.7806, 0.3436, 0.9059], ["O", 0.2249, 0.9347, 0.8365], ["In", 0.7592, 0.0116, 0.7747], ["O", 0.4003, 0.8172, 0.742], ["O", 0.5139, 0.0255, 0.9605], ["O", 0.4228, 0.2173, 0.8355], ["O", 0.183, 0.7173, 0.7849], ["O", 0.049, 0.2493, 0.7408], ["La", 0.0987, 0.3812, 0.7837], ["O", 0.7396, 0.3279, 0.8467], ["In", 0.738, 0.9381, 0.7056], ["O", 0.148, 0.8688, 0.8984], ["O", 0.3766, 0.1063, 0.7319], ["O", 0.8633, 0.8906, 0.6818], ["O", 0.4858, 0.7304, 0.8869], ["La", 0.9128, 0.0783, 0.9328], ["O", 0.3385, 0.8842, 0.6733], ["In", 0.6874, 0.2035, 0.9426], ["O", 0.2994, 0.1044, 0.9633], ["La", 0.613, 0.6458, 0.6496], ["In", 0.0598, 0.7691, 0.8098], ["In", 0.5278, 0.878, 0.6511], ["O", 0.6799, 0.8572, 0.6249], ["O", 0.4343, 0.1828, 0.6683], ["O", 0.6798, 0.8558, 0.958], ["O", 0.5905, 0.3929, 0.7908], ["La", 0.8789, 0.3116, 0.7156], ["O", 0.3245, 0.6683, 0.9598], ["O", 0.0027, 0.4827, 0.9631], ["La", 0.1289, 0.6919, 0.7368], ["La", 0.2551, 0.7395, 0.8677], ["O", 0.6523, 0.8061, 0.7918], ["O", 0.3844, 0.4561, 0.6788], ["O", 0.6995, 0.0328, 0.8454], ["In", 0.8369, 0.5205, 0.6499], ["O", 0.1759, 0.8175, 0.6236], ["O", 0.142, 0.1853, 0.8496], ["O", 0.596, 0.5633, 0.8541], ["O", 0.1429, 0.3201, 0.9611], ["In", 0.7802, 0.4671, 0.7673], ["La", 0.176, 0.6295, 0.6567], ["In", 0.1326, 0.9458, 0.9398], ["In", 0.5217, 0.0545, 0.7431], ["O", 0.5635, 0.0103, 0.7832], ["O", 0.9974, 0.5102, 0.6253], ["O", 0.242, 0.2582, 0.7867], ["O", 0.3738, 0.6954, 0.6267], ["O", 0.7551, 0.3456, 0.6789], ["O", 0.0878, 0.7711, 0.9627], ["La", 0.1157, 0.0792, 0.7484], ["In", 0.7711, 0.7311, 0.7679], ["O", 0.3411, 0.5548, 0.7751], ["O", 0.6676, 0.2982, 0.739], ["O", 0.1898, 0.5401, 0.7103], ["O", 0.1742, 0.1484, 0.6809], ["O", 0.9238, 0.1507, 0.8], ["La", 0.4253, 0.6224, 0.7223], ["In", 0.3342, 0.004, 0.6384], ["O", 0.1368, 0.1083, 0.914], ["O", 0.3433, 0.3483, 0.7311], ["O", 0.4697, 0.0313, 0.8764], ["O", 0.1036, 0.8872, 0.7183], ["In", 0.6955, 0.2016, 0.6466], ["O", 0.5209, 0.0267, 0.6228], ["La", 0.9537, 0.0987, 0.6505], ["O", 0.8683, 0.8957, 0.8557], ["In", 0.9013, 0.741, 0.7001], ["O", 0.7137, 0.5722, 0.6825], ["O", 0.0007, 0.6394, 0.6816], ["O", 0.681, 0.3506, 0.6231], ["In", 0.9167, 0.0969, 0.8427], ["O", 0.1376, 0.498, 0.8472], ["In", 0.9384, 0.4495, 0.8681], ["La", 0.5029, 0.0535, 0.827], ["O", 0.8474, 0.6401, 0.7974], ["O", 0.8162, 0.6657, 0.6249], ["O", 0.8798, 0.6511, 0.7404], ["In", 0.4334, 0.4191, 0.7712], ["O", 0.2711, 0.4427, 0.9081], ["O", 0.7162, 0.07, 0.7339], ["O", 0.5951, 0.576, 0.7459], ["O", 0.6907, 0.3714, 0.9617], ["In", 0.9575, 0.7947, 0.8758], ["In", 0.6974, 0.1609, 0.8791], ["In", 0.1647, 0.499, 0.9383], ["O", 0.0024, 0.6616, 0.8516], ["In", 0.1647, 0.3596, 0.8722], ["O", 0.7029, 0.0483, 0.6721], ["In", 0.273, 0.0265, 0.6944], ["La", 0.893, 0.5596, 0.9345], ["O", 0.8445, 0.9197, 0.7452], ["La", 0.506, 0.845, 0.9325], ["O", 0.9998, 0.2717, 0.6809], ["O", 0.5547, 0.7715, 0.6866], ["O", 0.0779, 0.5613, 0.9035], ["O", 0.4755, 0.46, 0.622]]}, "definitions": "The barrier for holes is the channel's valence edge less the insulator's, and that for electrons is the insulator's conduction edge less the channel's. By our own rule, the glass's valence edge passes over one filled level for every 20 anions, which in oxides usually puts it 0.2 to 0.7 eV under the highest, and with nitrogen can put it further. Its conduction edge passes over up to as many empty levels that are spread over fewer than ten atoms.", "run_times": ["r²SCAN and HSE06 on the channel's crystal (4 atoms): 11 s on 16 vCPUs (Intel Xeon).", "melt, quench and vibrations of the glass with PET-MAD, 6 runs (105 atoms): 1,956 to 1,993 s each on 4 vCPUs (AMD EPYC).", "r²SCAN relaxation of the glass in the DFT code, 6 runs (105 atoms): 412 to 1,468 s each on 16 vCPUs (Intel Xeon).", "levels of the glass in the DFT code, once with HSE06 and twice with dielectric-dependent PBE0, 6 runs (105 atoms): 427 to 1,311 s each on 16 vCPUs (Intel Xeon).", "melt and quench of the insulator on the channel with PET-MAD, 10 runs (287 atoms): 978 to 1,679 s each on 16 vCPUs (AMD EPYC).", "r²SCAN relaxation of the stack in the DFT code, 10 runs (377 atoms): 494 to 1,819 s each on 16 vCPUs (Intel Xeon)."]}